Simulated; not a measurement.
{"formula": "CuAlCl4", "space_group": "P-42c", "property": "Seebeck coefficient against doping and temperature", "of": {"carriers": "electrons"}, "method": {"name": "Boltzmann equation at a constant relaxation time, on HSE06's bands with spin–orbit coupling", "program": "The DFT code and BoltzTraP2 26.3.1", "known_error": "In our only tests with gaps over 1 eV in r²SCAN, on three oxides and TiCoSb, whose gaps reach 2.2 eV, it fell short of all 14 measured coefficients, typically by a third. Our tests had bands that were fitted to HSE06's levels at fewer k-points. Our checks add no k-points between the lines that a note describes, so a value can occasionally be off by several times what they show, above all where many bands cross near an edge, as in a supercell."}, "notes": ["Each mass is that of one parabolic band with as many electrons and the same conductivity or Seebeck coefficient.", "The values without an axis are for grains of all orientations side by side.", "While one sign of carrier conducts, the coefficient depends on how the relaxation time changes with energy, and not on its length. The second set of values has scattering in proportion to the density of states, which in doped crystals missed measurements by more, nearly always falling short, and sometimes had the wrong sign.", "The highest power factor is sought among the dopings of 10¹⁷ to 10²¹ per cm³ that give the coefficient the carriers' own sign, and leave the Fermi level within 0.5 eV of the gap.", "Doping only moves the Fermi level in the static crystal's bands, which is crude at 10²¹ per cm³. Phonon drag and polarons are left out, and whether the crystal can be so doped or so heated isn't calculated.", "The remaining notes are on the crystal's structure and ground state.", "r²SCAN puts Cu's and Ag's filled d levels too high, so such a compound's gap is typically 1 to 2 eV too narrow, and can close."], "caution": "Some of these results are doubtful; see the notes after them.", "values": {"net_doping_per_cm3": [1e+18, 1e+19, 1e+20, 1e+21], "seebeck_coefficient_microvolt_per_K": {"300 K": [-379, -191, -57, null], "600 K": [-470, -275, -108, null], "900 K": [-523, -327, -147, null]}, "seebeck_coefficient_with_scattering_by_density_of_states_microvolt_per_K": {"300 K": [-334, -151, -35, null], "600 K": [-422, -229, -72, null], "900 K": [-473, -277, -104, null]}, "seebeck_coefficient_by_axis_microvolt_per_K": {"a": {"300 K": [-380, -191, -58, null], "600 K": [-470, -275, -108, null], "900 K": [-523, -327, -147, null]}, "c": {"300 K": [-379, -191, -57, null], "600 K": [-470, -275, -108, null], "900 K": [-524, -327, -148, null]}}, "conductivity_over_relaxation_time_1e18_per_ohm_m_s": {"300 K": [0.067, 0.67, 6.3, null], "600 K": [0.065, 0.65, 6.2, null], "900 K": [0.063, 0.63, 6.0, null]}, "conductivity_over_relaxation_time_by_axis_1e18_per_ohm_m_s": {"a": {"300 K": [0.065, 0.65, 6.1, null], "600 K": [0.063, 0.63, 6.0, null], "900 K": [0.061, 0.61, 5.8, null]}, "c": {"300 K": [0.071, 0.7, 6.6, null], "600 K": [0.068, 0.68, 6.5, null], "900 K": [0.066, 0.66, 6.3, null]}}, "fermi_level_above_the_conduction_band_bottom_eV": {"300 K": [-0.05, 0.02, 0.18, null], "600 K": [-0.15, -0.03, 0.17, null], "900 K": [-0.28, -0.09, 0.15, null]}, "conductivity_mass_in_electron_masses": {"300 K": [0.42, 0.42, 0.45, null], "600 K": [0.43, 0.44, 0.46, null], "900 K": [0.45, 0.45, 0.47, null]}, "seebeck_mass_in_electron_masses": {"300 K": [0.41, 0.41, 0.42, null], "600 K": [0.42, 0.42, 0.42, null], "900 K": [0.42, 0.42, 0.43, null]}, "highest_power_factor_over_relaxation_time_1e10_W_per_m_K2_s": {"300 K": 2.7, "600 K": 7.3, "900 K": 13}, "doping_at_that_power_factor_per_cm3": {"300 K": 2e+19, "600 K": 6e+19, "900 K": 1e+20}, "seebeck_coefficient_at_that_power_factor_microvolt_per_K": {"300 K": -129, "600 K": -136, "900 K": -135}, "gap_of_these_bands_eV": 4.46}, "structure": {"cell": {"a": 5.432, "c": 10.016}, "sites": [["Cu", "2e", 0, 0, 0], ["Al", "2b", 0.5, 0, 0.25], ["Cl", "8n", 0.2329, 0.2711, 0.6278]], "relaxed_in": "r²SCAN", "starting_structure": "a calculated one from the Materials Project"}, "ground_state": {"method": "r²SCAN", "program": "dft", "energy_above_hull_meV_per_atom": 0, "magnetic_order": "none"}, "notes_on_the_results": {"notes": ["HSE06's levels were calculated at every k-point. A rough fit to them, from r²SCAN's bands, served only to choose the first of those k-points.", "The bands have a gap of 4.46 eV, against a gap of 3.03 eV in r²SCAN with spin–orbit coupling.", "Within 0.3 eV of their bottom, the conduction bands have minima at Γ (one valley).", "The sums count the calculated bands' states within 1.2 eV of the band edges, with BoltzTraP2's limit on the Fermi function's argument (fd._FD_XMAX) set to 60. For the second set, our script finds the mean squared velocity at each energy in bins of 0.005 meV, on up to eight randomly shifted k-meshes.", "BoltzTraP2 interpolated the bands from 279 k-points that symmetry leaves distinct, and misses further points near the edges by about 1 meV. The crystal's lattice planes lie up to 10.0 Å apart, so each k-point near a band edge was put on a line of 16 across the zone, at right angles to those planes. As a check, the sums were repeated with lines of half as many, and with a Fourier series that is smoother from one line to the next, each time with other random shifts. That changes the given tables of Seebeck coefficients and conductivities by 2% or less, with a coefficient's size taken as at least 86 μV/K and at most 500.", "A null Seebeck coefficient at one doping is where the Fermi level would lie over 0.5 eV beyond the gap, which wasn't calculated."]}, "run_times": {"this_property": ["r²SCAN+SOC single point with band energies, 4 runs (12 atoms, 36 k-points): from 9 s (bands at 6 k-points) to 28 s (bands at 59 k-points) on 16 vCPUs (AMD EPYC), summing to 65 s.", "r²SCAN+SOC single point with band energies (12 atoms, 36 k-points, bands at 3 k-points): 21 s on 4 vCPUs (AMD EPYC).", "Gaussian-process model of a hybrid's correction to the bands, 3 runs: 1 to 2 s each on 4 vCPUs (AMD EPYC), summing to 5 s.", "HSE06+SOC single point with band energies, 2 runs (12 atoms, 18 k-points, light settings): 2.0 min (bands at 12 k-points) and 2.5 min (bands at 18 k-points) on 16 vCPUs (AMD EPYC).", "HSE06+SOC single point with band energies, 3 runs (12 atoms, 18 k-points, light settings): from 31 min to 44 min (both of those: bands at 108 k-points) on 16 vCPUs (Intel Xeon), summing to 1.9 h.", "BoltzTraP2, band interpolation and Boltzmann transport, 3 runs (12 atoms, 24 bands): from 29 s (279 irreducible k-points) to 35 s (151 irreducible k-points) on 4 vCPUs (AMD EPYC), summing to 95 s.", "BoltzTraP2, band interpolation and search for valleys (12 atoms, 24 bands, 63 irreducible k-points): 3 s on 4 vCPUs (AMD EPYC).", "Together these used 31 vCPU-hours."]}}